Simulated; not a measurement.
{"subject": "Diffusion of one Nb adatom on Zn(0001)", "series": ["Adatoms on Zn(0001), in which the adatom changes", "Nb adatoms on metals' close-packed faces, in which the substrate's metal changes"], "substrate": "The cell has Zn₆₄ and one adatom, in 10.38 × 10.38 Å at 60°, and is 22.8 Å high. It was cut from the hcp crystal (a = 2.594 Å in r²SCAN+rVV10, and r²SCAN+rVV10's c/a of 1.881), with close-packed rows along x, and its lowest 32 atoms are held. The clean slab was relaxed in each semilocal method, also from one random shake, which found nothing lower by over 0.02 eV. No other reconstruction was tried, whatever the real face does.", "method": {"r²SCAN+rVV10": "Plane-wave PAW in the DFT code, with a cutoff of 450 eV (the middle of a smooth one), 3 × 3 k-points centred on Γ, Gaussian smearing of 0.15 eV extrapolated to zero, and a dipole correction. Spin is collinear, with a free moment. Each site and saddle is converged to 0.03 eV/Å on DFT's own forces, and each saddle's DFT curvature along its path is negative or nearly zero, unless a doubt says otherwise. Forces had an SCF tolerance of 1e-6 eV an atom, which is looser than the default. Each energy had the default, and the program's search for lower electronic states.", "PBEsol": "Converged in the same way at its own lattice constant (+0.1%), with a cutoff of 420 eV. Its points began at r²SCAN+rVV10's, and it had no search of its own for other sites or paths.", "RPBE": "Converged in the same way at its own lattice constant (+3.2%), with a cutoff of 420 eV. Its points began at r²SCAN+rVV10's, and it had no search of its own for other sites or paths.", "search": "The learned potential PET-MAD-S v1.6.0 and then PET-OMAD-S v1.0.0, corrected to this case's 21 r²SCAN+rVV10 points, proposed the structures. From 6 unlike places it found 1 site and traced 1 path between sites. Exchange with the surface's atoms isn't covered. Every energy here is DFT's, but which sites a saddle joins, and the stability of each point in other directions, rest on that corrected potential.", "left_out": "The energies have no zero-point or thermal part, and no spin–orbit coupling. The cell is neutral, and the surface has no defects but those named."}, "known_errors": ["Against 87 measured barriers on flat faces, mostly of metals, r²SCAN+rVV10's median error is 26% (0.08 eV), more often too high than too low, which misses our mark of 20%. Between cases that share an adatom or a substrate and differ by over 0.1 eV, it has the right order in 169 of 186 pairs, with a mean error of 47% of the mean difference. The measurements have errors too, and those of different laboratories sometimes differ severalfold. On the 67 that all three have, the median errors are 25% in r²SCAN+rVV10, 26% in PBEsol and 19% in RPBE.", "Against 26 measured adsorption energies of metal atoms, nearly all on metals, r²SCAN+rVV10's median error is 26% (0.53 eV; always guessing the measured median gives 15%), and it binds too strongly in 21. That misses our mark of 10%.", "A harder search from other starts, begun on another potential, was made for 24 random cases of this sort. It changed none of 31 barriers by over 0.03 eV, and 2 more had a value in only one of the searches. Rearranged structures are only met by chance, and it met one over 0.1 eV below the usual search's lowest in 1 of those cases. In one its lowest site was 1.6 eV (20%) higher.", "In 15 random cases on flat metals, two more layers with a finer k-mesh and more vacuum changed barriers by a mean of 0.01 eV (2% of their mean size) and at most 0.03 eV, and adsorption energies by a mean of 0.04 eV (1% or less of their mean size) and at most 0.14 eV. In 1 case the larger cell gave no barrier. In one more the two cells' lowest sites were unlike structures, 2.8 eV apart.", "In 11 random cases on flat metals, a wider cell changed barriers by a mean of 0.01 eV (3% of their mean size) and at most 0.07 eV, and adsorption energies by a mean of 0.04 eV (1% of their mean size) and at most 0.11 eV. In one more the two cells' lowest sites were unlike structures, 1.1 eV apart."], "meanings": "An adsorption energy is from the clean slab and the free atom, and is negative where the atom binds. A barrier for hopping is the highest saddle on the lowest route that was found from the adatom's lowest site to a copy of it, less that site's energy. A structure counts as rearranged, and not as a site, if an atom of the slab has left its place, or if the adatom lies over 2 Å below where it would touch the slab from above (by covalent radii).", "energies_eV": {"barrier for hopping, in the easiest direction": {"r²SCAN+rVV10": 0.778, "PBEsol": 1.072, "RPBE": 0.995}, "adsorption energy": {"r²SCAN+rVV10": -3.239, "PBEsol": -4.149, "RPBE": -3.269}}, "agreement_between_methods": ["The barrier for hopping spans 0.294 eV among these 3 methods, or 31% of their mean size.", "The adsorption energy spans 0.910 eV among these 3 methods, or 26% of their mean size.", "They agree on the sign of each energy that more than one of them gives."], "rates_per_second": {"about": "At 25, 100, 250 and 400 °C, for crossing one copy of that saddle from the site that its barrier counts from, by transition-state theory with no tunnelling or recrossing. Every method takes r²SCAN+rVV10's prefactors, which treat the adatom alone, on a held slab, as a quantum harmonic oscillator. The prefactors haven't been checked against measurements, and an error of 0.1 eV in a barrier changes a rate 49-fold at 25 °C and 5.6-fold at 400 °C.", "hopping, in the easiest direction": {"prefactor": "1.2e13, 1.2e13, 1.2e13, 1.2e13 (from vibrations of 4.0, 4.0 and 6.1 THz at the site, and 2.0 and 4.3 THz across the saddle)", "r²SCAN+rVV10": "8.7e-1, 3.8e2, 3.8e5, 1.8e7", "PBEsol": "9.3e-6, 4.0e-2, 5.6e2, 1.1e5", "RPBE": "1.9e-4, 4.4e-1, 3.1e3, 4.2e5", "fastest_over_slowest": "9.3e4, 9.3e3, 6.8e2, 1.6e2"}}, "routes_in_r²SCAN+rVV10": {"barrier for hopping, in the easiest direction": "Routes of this height span the whole plane. On the corrected potential one of them has 1 move, of 2.6 Å, and advances by (-2.6, 0.0) Å."}, "sites_and_saddles_in_r²SCAN+rVV10": {"lowest site": {"nearest_neighbours_A": "1 Zn at 2.42, 6 Zn at 2.79", "height_over_the_clean_slab's_outermost_atom_A": 1.63, "most_displaced_atom_of_the_slab": "Zn, by 0.79 Å", "adatom's_Bader_charge_e": 0.59, "adatom's_Hirshfeld_moment_muB": 0.67, "cell's_moment_muB": 0.73, "change_in_the_work_function_eV": -0.54, "atoms_around_the_adatom_A": "Nb 0.00 0.00 0.00; Zn 0.01 0.00 -2.42; Zn 1.27 -2.20 -1.14; Zn -1.27 2.21 -1.14; Zn 2.55 0.00 -1.13; Zn 1.27 2.21 -1.13; Zn -2.54 0.00 -1.14; Zn -1.27 -2.20 -1.14"}, "saddle of the hop": {"energy_over_the_lowest_site_eV": 0.778, "place": "a bridge", "nearest_neighbours_A": "2 Zn at 2.65, 1 Zn at 2.83, 1 Zn at 2.87", "height_over_the_clean_slab's_outermost_atom_A": 2.01, "most_displaced_atom_of_the_slab": "Zn, by 0.27 Å", "adatom's_Bader_charge_e": 0.35, "adatom's_Hirshfeld_moment_muB": 3.49, "cell's_moment_muB": 3.93, "change_in_the_work_function_eV": -0.57, "adatom's_rough_share_of_the_motion_along_the_path": 0.67, "atoms_around_the_adatom_A": "Nb 0.00 0.00 0.00; Zn -1.37 0.07 -2.26; Zn 1.38 0.07 -2.26; Zn 0.00 -2.17 -1.82; Zn 0.00 2.28 -1.74; Zn -2.60 -2.20 -1.97; Zn 2.61 -2.20 -1.97; Zn -2.61 2.32 -1.97; Zn 2.61 2.32 -1.97"}}, "clean_surface": {"work_function_eV": {"r²SCAN+rVV10": 3.97, "PBEsol": 3.94, "RPBE": 3.68}, "top_layer's_d_band_centre_from_the_Fermi_level_eV": {"r²SCAN+rVV10": {"Zn": -7.55}}}, "free_atom": {"moment_muB": {"r²SCAN+rVV10": 5.0, "PBEsol": 5.0, "RPBE": 5.0}, "has_fractional_occupations_in": ["PBEsol"]}, "run_times": ["r²SCAN+rVV10 relaxation of a bulk metal in the DFT code (2 atoms): 10 s on 8 vCPUs (AMD EPYC).", "r²SCAN+rVV10 relaxation of a clean slab (64 atoms): 138 s on 16 vCPUs (AMD EPYC).", "search for sites and paths on the learned potential PET-MAD-S v1.6.0 (65 atoms): 147 s on 8 vCPUs (AMD EPYC).", "r²SCAN+rVV10 single points that steer the search in the DFT code, 6 runs (65 atoms): 11 to 17 s each on one H100.", "search for sites and paths on the learned potential PET-OMAD-S v1.0.0, corrected to the DFT points so far, 4 runs (65 atoms): 55 to 118 s each on 8 vCPUs (AMD EPYC, Intel Xeon).", "r²SCAN+rVV10 points that settle a minimum, and its search for lower states, in the DFT code (65 atoms): 38 s on one H100.", "r²SCAN+rVV10 points that settle a saddle, and its search for lower states, in the DFT code, 2 runs (65 atoms): 37 to 65 s each on one H100.", "r²SCAN+rVV10 single point of a clean slab, with the search for lower states, in the DFT code (64 atoms): 156 s on 16 vCPUs (AMD EPYC).", "r²SCAN+rVV10 states of a free atom in the DFT code (1 atoms): 89 s on 8 vCPUs (AMD EPYC).", "r²SCAN+rVV10 single points for the adatom's vibrations in the DFT code, 2 runs (65 atoms): 28 s each on one H100.", "PBEsol relaxation of a bulk metal in the DFT code (2 atoms): 8 s on 8 vCPUs (AMD EPYC).", "PBEsol relaxation of a clean slab, 2 runs (64 atoms): 14 to 156 s each on 16 vCPUs (AMD EPYC).", "PBEsol single point of a clean slab, with the search for lower states, in the DFT code (64 atoms): 84 s on 16 vCPUs (AMD EPYC).", "PBEsol states of a free atom in the DFT code (1 atoms): 28 s on 8 vCPUs (AMD EPYC).", "PBEsol points that settle a minimum, and its search for lower states, in the DFT code (65 atoms): 33 s on one H100.", "PBEsol points that settle a saddle, and its search for lower states, in the DFT code (65 atoms): 46 s on one H100.", "RPBE relaxation of a bulk metal in the DFT code (2 atoms): 8 s on 8 vCPUs (AMD EPYC).", "RPBE relaxation of a clean slab, 2 runs (64 atoms): 20 to 102 s each on 16 vCPUs (AMD EPYC, Intel Xeon).", "RPBE single point of a clean slab, with the search for lower states, in the DFT code (64 atoms): 134 s on 16 vCPUs (Intel Xeon).", "RPBE states of a free atom in the DFT code (1 atoms): 17 s on 8 vCPUs (AMD EPYC).", "RPBE points that settle a minimum, and its search for lower states, in the DFT code (65 atoms): 38 s on one H100.", "RPBE points that settle a saddle, and its search for lower states, in the DFT code (65 atoms): 42 s on one H100."]}